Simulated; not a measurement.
{"formula": "LaNiPoO6", "space_group": "C2", "property": "effective masses", "method": {"name": "r²SCAN+U without spin–orbit coupling or phonons, as the bare bands' conductivity masses, averaged over each edge's carriers at 300 K", "program": "The DFT code and BoltzTraP2 26.3.1"}, "notes": ["A carrier's mass is the harmonic mean over directions.", "The distance to the next band is the least at one k-point, among the states within 0.1 eV of the edge.", "A density-of-states mass is that of one band with both spins which would hold as many carriers.", "The moments are held in their order, which a real crystal may have lost at 300 K. Another order, even of nearly the same energy, can halve or double a heavy mass.", "These masses can depend strongly on the U, and with the same U two codes differed by a quarter in one of our tests. Real carriers in such a crystal may hop as small polarons, which are left out.", "Coordinates of k are in the reciprocal axes of the conventional cell.", "The remaining notes are on the crystal's structure and ground state.", "Nearly all the compounds of Po from which the hull is built are copies of like elements' compounds, so a missing competing phase is likelier than usual.", "In our tests on oxides, the gap in r²SCAN with a U missed measured ones by 0.5 eV on average, and was about as often too wide as too narrow.", "r²SCAN+U can choose the wrong magnetic order, or give one to a crystal that really has none."], "caution": "Some of these results are doubtful; see the notes after them.", "values": {"electron_mass_mₑ": 3.7, "electron_masses_by_direction_mₑ": {"at 5° from [101]": 1.9, "along b": 6.8, "at 6° from [10−1]": 7.0}, "electron_density_of_states_mass_mₑ": 3.6, "effective_density_of_conduction_states_at_300_K_per_cm3": 1.7e+20, "conduction_bottom_at": "zone-boundary point k = (0, 1, 0.5)", "distance_to_the_next_conduction_band_of_its_spin_eV": 0.97, "distance_to_the_conduction_bottom_of_the_other_spin_eV": 0.65, "hole_mass_mₑ": 4.4, "hole_masses_by_direction_mₑ": {"at 3° from [10−1]": 3.1, "at 4° from [101]": 5.0, "along b": 5.9}, "hole_density_of_states_mass_mₑ": 3.5, "effective_density_of_valence_states_at_300_K_per_cm3": 1.7e+20, "valence_top_at": "near k = (0.2, 0, 0.04)", "distance_to_the_next_valence_band_of_its_spin_eV": 0.69, "distance_to_the_valence_top_of_the_other_spin_eV": 0.61}, "structure": {"cell": {"a": 5.344, "b": 8.847, "c": 5.283, "beta": 91.86}, "sites": [["La", "2a", 0, 0, 0], ["Ni", "2b", 0, 0.6746, 0.5], ["Po", "2b", 0, 0.3364, 0.5], ["O", "4c", 0.1326, 0.5193, 0.7067], ["O", "4c", 0.1857, 0.1931, 0.7335], ["O", "4c", 0.1754, 0.8215, 0.7]], "relaxed_in": "r²SCAN+U (U = 2.4 eV on Ni)", "starting_structure": "a guess, made by putting other elements into another crystal's structure, with its cell estimated from like compounds, by learned potentials and a fit to DFT's volumes"}, "ground_state": {"method": "r²SCAN+U", "program": "dft", "energy_above_hull_meV_per_atom": 47, "magnetic_order": "ferromagnetic"}, "notes_on_the_results": {"notes": ["The gap of these bands, 1.04 eV, is well under HSE06's, 2.54, but HSE06 can overstate the gaps of such compounds, so either may be the nearer."], "on_the_method": {"known_error": "We have no test on magnets or on bands as narrow as its electrons' and holes', whose masses depend strongly on the functional and the U, and whose real carriers often hop as small polarons."}}, "run_times": {"this_property": ["r²SCAN+U single point with band energies, 5 runs (9 atoms, 384 k-points, spin-polarised): from 50 s (bands at 320 k-points) to 1.9 min (bands at 286 k-points) on 16 vCPUs, summing to 7.0 min.", "BoltzTraP2, band interpolation and Boltzmann transport (9 atoms, 2 bands, 375 irreducible k-points): 4 s on 4 vCPUs (AMD EPYC).", "Together these used 1.9 vCPU-hours."]}}